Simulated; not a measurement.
{"series": "Reduction of Mo(IV) with 1 × L, at a net charge of −1, to Mo(III), with a proton for each electron", "what_changes": "the ligand L", "about": "These values are gathered from the members' own records, and the series may have further members that aren't given here. A pair of members is compared in the methods that have both. The methods disagree on it if two put it in opposite orders, each by more than any stated margin, and it's otherwise too close to tell if one is within that margin. Signs are counted likewise. A percentage is null where the mean size is within the margin. Agreement between methods doesn't show that they're right.", "quantities": [{"quantity": "standard potential against the hydrogen electrode, in V, with 12 outer waters", "methods_and_checks": ["Single points in def2-TZVPD and SMD water, with any CCSD(T) in a local approximation (DLPNO) and near its basis limit, on B3LYP-D4's structures and vibrations of the lowest forms that a learned potential proposed, at 25 °C. Any CCSD(T) has ωB97M-V's outer waters. All methods share their arrangements, which scatter by about 6 kJ/mol a solute, so small differences between members may be chance. Against 76 potentials that were measured, or follow from measured constants, ωB97M-V's values with 12 outer waters were 0.20 V off on average (34% of their mean size), with a mean error of +0.12. The other methods' average misses were: PBE0-D3(BJ) 0.19, r²SCAN-D4 0.31, CCSD(T) 0.08 (on 12). Between like-charged cases that differ only in the ion or the ligand, the 104 changes were off by 35% of their measured mean size, and 96% of the 83 of 0.2 V or more had the right sign. Within one oxidation state, the 46 changes were off by 14% of their measured mean size, and 100% of the 35 of 0.2 V or more had the right sign. The check of ωB97M-V, whose marks were 0.3 V, 50% and 85%, was passed."], "members": [{"member": "chloride", "note": "[MoCl(OH)₄(H₂O)]⁻ + H⁺ + e⁻ ⇌ [MoCl(OH)₃(H₂O)₂]⁻. Its record lists a doubt.", "ωB97M-V": -0.1, "PBE0-D3(BJ)": -0.11, "r²SCAN-D4": -0.42}, {"member": "fluoride", "note": "[MoF(OH)₄(H₂O)]⁻ + H⁺ + e⁻ ⇌ [MoF(OH)₃(H₂O)₂]⁻.", "ωB97M-V": 0.03, "PBE0-D3(BJ)": -0.04, "r²SCAN-D4": -0.28}], "agreement": {"margin": 0.05, "all methods": {"on_each_member's_sign": {"agree": 1, "disagree": 0, "too_close_to_tell": 1}, "on_each_pair's_order": {"agree": 1, "disagree": 0}}, "PBE0-D3(BJ) against ωB97M-V": {"on_each_member's_sign": {"agree": 1, "disagree": 0, "too_close_to_tell": 1}, "on_each_pair's_order": {"agree": 1, "disagree": 0}, "mean_difference": -0.04, "mean_absolute_difference_as_percent_of_the_mean_size": 61.5, "mean_absolute_difference_in_changes_between_members_as_percent_of_their_mean_size": 46.2}, "r²SCAN-D4 against ωB97M-V": {"on_each_member's_sign": {"agree": 1, "disagree": 0, "too_close_to_tell": 1}, "on_each_pair's_order": {"agree": 1, "disagree": 0}, "mean_difference": -0.315, "mean_absolute_difference_as_percent_of_the_mean_size": 484.6, "mean_absolute_difference_in_changes_between_members_as_percent_of_their_mean_size": 7.7}}}, {"quantity": "standard potential against the hydrogen electrode, in V, with no outer waters", "methods_and_checks": ["Single points in def2-TZVPD and SMD water, with any CCSD(T) in a local approximation (DLPNO) and near its basis limit, on B3LYP-D4's structures and vibrations of the lowest forms that a learned potential proposed, at 25 °C. Each species' form was chosen by ωB97M-V, allowing for outer waters, and so needn't be its lowest without them, or in another method. Against 76 potentials that were measured, or follow from measured constants, ωB97M-V's values with no outer waters were 0.47 V off on average (83% of their mean size), with a mean error of +0.43. The other methods' average misses were: PBE0-D3(BJ) 0.36, r²SCAN-D4 0.27, LC-ωPBE-D3(BJ) 0.44, CCSD(T) 0.29 (on 12). Between like-charged cases that differ only in the ion or the ligand, the 104 changes were off by 29% of their measured mean size, and 99% of the 83 of 0.2 V or more had the right sign. Within one oxidation state, the 46 changes were off by 18% of their measured mean size, and 100% of the 35 of 0.2 V or more had the right sign. The check of ωB97M-V, whose marks were 0.3 V, 50% and 85%, was missed."], "members": [{"member": "chloride", "note": "[MoCl(OH)₄(H₂O)]⁻ + H⁺ + e⁻ ⇌ [MoCl(OH)₃(H₂O)₂]⁻. Its record lists a doubt.", "ωB97M-V": -0.43, "PBE0-D3(BJ)": -0.55, "r²SCAN-D4": -0.82, "LC-ωPBE-D3(BJ)": -0.4}, {"member": "fluoride", "note": "[MoF(OH)₄(H₂O)]⁻ + H⁺ + e⁻ ⇌ [MoF(OH)₃(H₂O)₂]⁻.", "ωB97M-V": -0.49, "PBE0-D3(BJ)": -0.61, "r²SCAN-D4": -0.89, "LC-ωPBE-D3(BJ)": -0.45}], "agreement": {"margin": 0.05, "all methods": {"on_each_member's_sign": {"agree": 2, "disagree": 0}, "on_each_pair's_order": {"agree": 0, "disagree": 0, "too_close_to_tell": 1}}, "PBE0-D3(BJ) against ωB97M-V": {"on_each_member's_sign": {"agree": 2, "disagree": 0}, "on_each_pair's_order": {"agree": 1, "disagree": 0}, "mean_difference": -0.12, "mean_absolute_difference_as_percent_of_the_mean_size": 26.1, "mean_absolute_difference_in_changes_between_members_as_percent_of_their_mean_size": 0.0}, "r²SCAN-D4 against ωB97M-V": {"on_each_member's_sign": {"agree": 2, "disagree": 0}, "on_each_pair's_order": {"agree": 1, "disagree": 0}, "mean_difference": -0.395, "mean_absolute_difference_as_percent_of_the_mean_size": 85.9, "mean_absolute_difference_in_changes_between_members_as_percent_of_their_mean_size": 16.7}, "LC-ωPBE-D3(BJ) against ωB97M-V": {"on_each_member's_sign": {"agree": 2, "disagree": 0}, "on_each_pair's_order": {"agree": 0, "disagree": 0, "too_close_to_tell": 1}, "mean_difference": 0.035, "mean_absolute_difference_as_percent_of_the_mean_size": 7.6, "mean_absolute_difference_in_changes_between_members_as_percent_of_their_mean_size": 16.7}}}]}